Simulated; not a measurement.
{"material": "amorphous Co₇₅B₂₀Cr₅", "nominal_atomic_percent": {"B": 20.0, "Co": 75.0, "Cr": 5.0}, "how_its_cells_were_made": "The learned potential PET-OMat-S 1.0 cooled 4 melts of about 100 atoms (starting temperature 2200 to 2700 K) at 61 to 74 K/ps, with its pressure corrected to DFT's, to 45% of their starting temperature, and then to 300 K in a few ps. VASP, in r²SCAN at one k-point, with collinear spin from a ferromagnetic start, then relaxed each glass's atoms and volume at 0 K. So fast a quench leaves more disorder than a real glass has, and the composition may really crystallise or unmix.", "cell": "Number 2 of 3. One cell's values scatter about the glass's.", "atoms_in_the_cell": {"B": 20, "Co": 76, "Cr": 5}, "structure": {"method": "A learned potential's quench, relaxed in r²SCAN by VASP.", "cubic_cell_side_angstrom": 10.011, "positions_angstrom": {"B": [[5.73, 3.76, 6.33], [2.58, 2.49, 8.18], [9.32, 0.98, 4.77], [0.32, 6.93, 5.79], [8.09, 3.84, 4.37], [4.21, 8.36, 4.9], [4.21, 0.69, 1.54], [4.12, 3.22, 7.27], [0.43, 1.72, 1.87], [0.79, 4.76, 1.63], [8.84, 9.37, 0.49], [4.11, 6.93, 5.87], [1.48, 3.3, 4.36], [7.27, 8.9, 7.72], [2.59, 1.93, 4.97], [2.97, 9.26, 8.8], [9.47, 1.12, 7.88], [8.17, 4.47, 0.24], [5.12, 7.55, 9.77], [8.03, 1.92, 7.14]], "Co": [[6.03, 2.4, 7.86], [6.44, 5.98, 6.03], [2.13, 0.6, 1.59], [5.69, 1.23, 0.1], [4.19, 3.31, 9.26], [6.65, 7.15, 8.45], [8.81, 5.54, 5.23], [5.9, 2.18, 2.88], [9.46, 3.24, 1.17], [0.9, 8.68, 6.72], [9.39, 9.15, 8.52], [3.98, 8.97, 0.59], [0.9, 1.08, 6.2], [1.0, 6.76, 1.04], [5.58, 7.43, 1.82], [5.93, 9.83, 2.18], [1.53, 8.46, 2.61], [1.35, 5.18, 5.11], [6.88, 6.01, 0.56], [5.83, 4.75, 8.11], [6.09, 0.46, 6.72], [3.84, 8.88, 2.98], [3.36, 6.9, 1.63], [8.72, 2.14, 3.22], [6.8, 8.83, 0.16], [8.33, 2.92, 8.96], [7.44, 3.98, 2.31], [3.98, 2.75, 1.43], [1.73, 2.7, 0.01], [6.3, 3.52, 0.29], [2.22, 6.47, 6.85], [5.28, 0.19, 4.6], [9.87, 4.29, 3.39], [7.72, 0.01, 3.83], [2.67, 4.78, 0.76], [4.07, 4.95, 6.08], [1.11, 8.9, 0.13], [6.06, 4.18, 4.41], [7.76, 3.9, 6.63], [8.83, 7.29, 9.87], [8.18, 7.8, 4.88], [9.84, 1.12, 9.98], [5.09, 9.23, 8.47], [3.56, 0.94, 7.09], [0.62, 6.96, 8.44], [3.58, 1.37, 3.31], [4.62, 2.29, 5.47], [2.28, 3.28, 6.29], [8.98, 5.72, 1.65], [4.48, 6.3, 3.92], [8.65, 7.39, 7.07], [0.11, 9.05, 4.55], [2.53, 4.73, 8.33], [0.02, 6.81, 3.59], [2.8, 7.24, 9.27], [3.45, 1.05, 9.57], [4.63, 5.59, 9.94], [7.18, 6.06, 3.4], [0.13, 5.02, 7.11], [2.07, 5.61, 2.97], [8.52, 0.03, 6.38], [5.83, 8.21, 6.3], [0.52, 2.86, 7.95], [7.76, 1.08, 1.29], [2.27, 7.43, 4.7], [9.74, 3.02, 5.45], [1.79, 3.12, 2.35], [7.55, 0.63, 8.74], [8.15, 5.38, 8.4], [4.5, 6.64, 7.81], [6.13, 8.11, 3.95], [1.02, 1.39, 3.81], [9.74, 9.95, 2.22], [5.14, 4.82, 2.14], [1.47, 0.56, 8.38], [3.32, 8.59, 6.88]], "Cr": [[3.6, 3.83, 3.85], [2.58, 9.82, 4.89], [7.18, 2.01, 5.18], [0.26, 4.83, 9.58], [8.16, 8.11, 2.2]]}}, "density": {"method": "The volume that VASP's r²SCAN gave after the learned potential's quench.", "known_error": "Against 31 measured amorphous metals it was 3% high on average, and its root-mean-square error in a change was 9%.", "g_per_cm3": 8.2}}